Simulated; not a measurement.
{"formula": "Ca4NiO6", "space_group": "R-3c", "property": "point defect", "of": {"defect": "Ni on Ca's site", "site": ["Ca", "6a", 0, 0, 0.25]}, "method": {"name": "r²SCAN supercell at one k-point, searched from several starting structures in PBEsol, relaxed in VASP, given its energies by single points in our DFT code, corrected for its size, and set against HSE06's band edges", "program": "VASP 6.6.1 for the supercells' structures, with our DFT code for their energies, our DFT code for the band edges and the permittivity, our DFT code for the search for higher spins, and pydefect 0.10.1 for the correction", "known_error": "This sort of defect wasn't checked systematically, but donors' levels deeper than 0.1 eV were 0.4 eV from measured ones on average, and anion vacancies' 0.6 eV; formation energies were 0.5 eV off for Schottky and Frenkel pairs, nearly all in halides, and a like calculation of neutral oxygen vacancies was 0.8 eV off. All those tests but the oxygen vacancies' had VASP's energies for the supercells, and not our DFT code's. For those energies the cells weren't relaxed again in our DFT code, which would usually change the energies only slightly. A capture's relaxation and emission peak are more sensitive to that."}, "notes": ["Only the nearest neighbours are listed, so longer bonds may be left out. The host's Ni may turn high-spin beside a defect, which wasn't sought, so lower states may have been missed. In such a compound of Ni, HSE06's gap may be too wide as well as too narrow, and the levels' depths err with it. The edges' error also passes into the formation energies of charged states, and of those with a shallow or localised carrier.", "The remaining notes are on the crystal's structure and ground state.", "The gap in r²SCAN is typically 20 to 30% too narrow, by our tests."], "caution": "Some of these results are doubtful; see the notes after them.", "structure": {"cell": {"a": 9.093, "c": 11.075}, "sites": [["Ca", "6a", 0, 0, 0.25], ["Ca", "18e", 0.3714, 0, 0.25], ["Ni", "6b", 0, 0, 0], ["O", "36f", 0.0296, 0.1846, 0.4006]], "relaxed_in": "r²SCAN", "starting_structure": "a guess, made by putting other elements into another crystal's structure, and relaxing or resizing it with learned potentials"}, "values": {"host_band_gap_eV": 3.04, "stable_charges": [2, 1, 0], "further_charges_may_be_stable": true, "transition_levels": [{"charges": "+2/+1", "above_valence_band_eV": 0.88, "below_conduction_band_eV": 2.16}, {"charges": "+1/0", "above_valence_band_eV": 1.38, "below_conduction_band_eV": 1.67}], "formation_energy_with_fermi_level_at_valence_band_top_eV": {"+2": -2.06, "+1": -1.18, "0": 0.2}, "formation_energy_with_fermi_level_in_mid_gap_eV": 0.2, "growth_for_these_energies": {"chemical_potentials_from_elements_at_0_K_eV": {"Ni": -1.78, "Ca": -5.68}, "in_equilibrium_with": ["solid CaO from the Materials Project", "solid Ca₃Ni₂O₆ (structure by analogy)"]}, "unpaired_electrons": {"+2": 0, "+1": null, "0": 2}, "capture_of_a_carrier": {"charge_before": 1, "captures": "electron", "zero_phonon_line_eV": 1.66, "relaxation_energy_eV": 1.11, "mean_phonon_energy_meV": 40, "huang_rhys_factor": 27.6, "classical_barrier_to_nonradiative_capture_eV": 0.07, "emission_peak_if_radiative_eV": null, "emission_width_at_300_K_eV": null}}, "ground_state": {"method": "r²SCAN", "program": "our DFT code", "energy_above_hull_meV_per_atom": 0, "magnetic_order": "none"}, "notes_on_the_results": {"notes": ["Charges from +4 to 0 were calculated, in a supercell of 88 atoms whose images lie 11.1 Å apart. There, at one mean-value k-point, away from Γ, VASP relaxed 29 defect structures with PBEsol, and then, with r²SCAN, the best at each charge that the defect held. A relaxation stops, often at its first step in the second functional, once it is predicted to gain under 4 meV more in the first or 8 meV in the second, and that gain is counted. One that runs out of steps may have up to 50 meV left. The size correction (after Kumagai and Oba) uses a static permittivity of 15.2 to 16.2 by axis. Of two sites it is on the one that is lowest at a charge of +2, by 2.44 eV in PBEsol. Its other charges were started only there, and on another site its levels may differ.", "Aligned by the mean electrostatic potential, HSE06's valence-band top lies 0.81 eV below r²SCAN's, and its conduction-band bottom 0.51 eV above r²SCAN's, whose gap is 1.72 eV with the supercell's settings. Unless it is said below, a deep level stays put while those edges move, so its depth changes by that edge's shift.", "The formation energies and levels are from single points in our DFT code with r²SCAN, at the same k-point, on the structures that VASP relaxed: the perfect cell's and the defect's at charges of +4, +3, +2, +1 and 0. The elements' energies are our DFT code's too, as the chemical potentials are. The structures, the spins, the orbitals that decide which states count and the relaxation that follows a capture are VASP's. So are r²SCAN's own gap and band edges above, and the energy by which the perfect crystal traps a carrier, which therefore compares only roughly with the energies here.", "At a charge of +2, it has 6 O at 1.96 Å and 2 Ni at 2.64 Å, where Ca had 6 O at 2.28 Å and 2 Ni at 2.77 Å. At a charge of +1, with one unpaired electron and 75% of the atoms' spin on one Ni, it has 5 O at 1.90 to 2.26 Å and 2 Ni at 2.63 to 2.77 Å, where Ca had 6 O at 2.28 Å and 2 Ni at 2.77 Å (of which 1 O is now 2.67 Å away), and lies 0.3 Å off the site. At a charge of 0, with two unpaired electrons and 79% of the atoms' spin on one Ni, it has 6 O at 2.15 Å and 2 Ni at 2.72 Å, where Ca had 6 O at 2.28 Å and 2 Ni at 2.77 Å.", "At a charge of +4 it or the atoms near it can rearrange, but the best such structure that was found seems to miss being stable by 0.70 eV (which isn't settled) where it comes nearest: it has 6 O at 1.82 to 2.44 Å and 1 Ni at 2.50 Å, where Ca had 6 O at 2.28 Å and 2 Ni at 2.77 Å (of which 1 Ni is now 3.00 Å away), and lies 0.4 Å off the site, and one O atom has moved 1.4 Å off its site, and two O have formed a bond of 1.47 Å.", "By these energies the crystal can't form from O₂ at 1000 K and 1 bar (−1.10 eV for O), so the growth that needs the least of that gas is taken, whether or not it is the best.", "Where a closed shell's last filled and first empty orbitals lay close in energy and were at least partly localised, our DFT code relaxed it in r²SCAN both without spin and as a triplet. For the charge of +4, where they lay 0.32 eV apart, the triplet puts a hole into the valence band, and so isn't counted as a state of the defect; its total energy is 0.04 eV higher than the closed shell's. With the true, wider gap the defect might hold such a triplet, so the spin at +4 is unsure in r²SCAN. For the charge of 0, where they lay 0.84 eV apart, the triplet was then relaxed in VASP too, and there it lies 0.41 eV lower than the closed shell, and so takes its place. No state with opposed spins and no net moment was sought.", "At a charge of +1 the defect can capture an electron from the conduction-band bottom, which frees 1.66 eV. The atoms then move, and give 1.11 eV to phonons, so the emission peaks at 0.55 eV. Of that relaxation, 0.25 eV is the correction for the cell's size, mostly for the ions' polarisation beyond it. The motion and its forces are only those within the cell. By the forces that set off that motion, the phonons' mean energy is 40 meV, and so the Huang–Rhys factor is 28. That makes the band 0.50 eV wide at half its height in the cold, and 0.62 eV at 300 K. The two states' parabolas cross 0.07 eV up, which is the classical barrier to capture without light. Any error in HSE06's gap passes into these energies. Stiff modes rule the phonons' mean energy, so the Huang–Rhys factor is a lower bound. This isn't the light of a transition within Ni's own d or f shells, which wasn't calculated. By these energies so much of what the capture frees goes to phonons that it would hardly give light, so its peak and width are only for information. The electron is taken from its band's edge, though by this method it first traps itself in this crystal, by 0.56 eV, which would lower the zero-phonon line by as much. In our tests in GaN, this method's emission peaks were 0.15 to 0.9 eV too low.", "Where Ni has a partly filled d or f shell, its levels are less sure, since r²SCAN misplaces such a shell. The spin isn't settled, since with three unpaired electrons the charge of +1 lies only about 0.05 eV higher than with one. At a charge of +4 a state with two unpaired electrons lay lowest in PBEsol, but had some of its charge in a band. So the one that was kept, with no unpaired electrons, may be an excited state, and that charge more stable than it seems. No run was made at a negative charge, since the search stops where PBEsol shows no level of the defect's own for more electrons, so such a state isn't ruled out.", "This method gives each carrier all of its band edge's move from r²SCAN to HSE06, or none of it, though a carrier may really take a part. Carriers that several atoms near the defect share are given none, which may leave the calculated state too low at a charge of +4 and +3. So the energy at a charge of +4 or +3 turns on that, and isn't settled.", "These numbers aren't settled, and are only for information. With the Fermi level at the valence-band top, the formation energy came out at −1.36 eV at a charge of +4 and −1.37 eV at +3.", "With the Fermi level less than 1.18 eV above the valence-band top its energy is below zero, so it would form until it had pushed the Fermi level back."]}, "run_times": {"this_property": ["Our DFT code, r²SCAN single point (22 atoms, 32 k-points): 10 s on 4 vCPUs (Intel Xeon).", "Our DFT code, HSE06 single point (22 atoms, 32 k-points): 48 s on 16 vCPUs (Intel Xeon).", "Our DFT code, r²SCAN single point with band energies (22 atoms, 108 k-points, bands at 4 k-points): 24 s on 4 vCPUs (Intel Xeon).", "Our DFT code, r²SCAN DFPT Γ-point phonons, permittivity and Born charges with their ground state (22 atoms, 54 k-points, further k-points of its own for the field's response): 97 s on 16 vCPUs (Intel Xeon).", "pydefect, finite-size charge corrections, 33 runs: 2 to 4 s each on 4 vCPUs, summing to 81 s.", "Our DFT code, r²SCAN relaxation of a supercell's atoms, to compare its spins, 4 runs (88 atoms, 1 k-point): from 56 s (2 steps) to 10 min (spin-polarised, 8 steps) on 4 vCPUs (Intel Xeon), summing to 20 min.", "Our DFT code, r²SCAN single point, 6 runs (88 atoms, 1 k-point): from 61 s (spin-polarised) to 3.1 min (spin-polarised, charged cell) on 4 vCPUs (Intel Xeon), summing to 11 min.", "Its runs, timed or not, include those on the perfect crystal, and any on an element, but not those behind its hull of competing phases."]}}